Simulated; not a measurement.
{"formula": "LiCa2C3H", "space_group": "P4/mbm", "property": "surface energy and band edges", "of": {"face": "(2 0 1)", "termination": "half a plane of H, with C at 0.57 Å beneath it as cut"}, "method": {"name": "r²SCAN on a slab, with HSE06 for the band edges that are marked so", "program": "dft", "known_error": "In our tests on ten faces, ionisation energies were on average 0.4 eV off in HSE06 and 0.8 in r²SCAN, and up to 1.1 and 1.7 too low (MgO), and seven faces' affinities 0.3 and 0.4 eV off on average, and up to 0.9 and 1.2; the surface energy is untested."}, "notes": ["The band edges are the crystal's own, and leave out the face's states in the gap.", "The cut leaves half of one plane on each side, and a face that ends in a whole plane can have very different values.", "The cut breaks 23.3 Ca–C (2.56 to 2.88 Å), 5.8 Ca–H (2.49 Å) and 2.9 Li–H (1.87 Å) bonds per nm², besides 5.8 Li–C (2.63 Å) contacts, for the two new faces together.", "The slab is bare and stoichiometric. A learned potential (PET-OMat) chose its cut and starting positions, from which r²SCAN relaxed it, with its middle held. A reconstruction may have been missed.", "The remaining notes are on the crystal's structure and ground state.", "The gap in r²SCAN is typically 20 to 30% too narrow, by our tests."], "structure": {"cell": {"a": 6.792, "c": 3.75}, "sites": [["Li", "2a", 0, 0, 0], ["Ca", "4h", 0.1815, 0.6815, 0.5], ["C", "2d", 0, 0.5, 0], ["C", "4g", 0.3624, 0.8624, 0], ["H", "2b", 0, 0, 0.5]], "relaxed_in": "r²SCAN", "starting_structure": "a measured one from the Crystallography Open Database", "slab": {"atoms": 98, "thickness_A": 17.6, "surface_cell": {"a": 6.79, "b": 10.12, "gamma": 90.0}}}, "values": {"surface_energy_J_per_m2": 1.04, "ionisation_energy_eV": 3.41, "electron_affinity_eV": 1.84, "ionisation_energy_hse06_eV": 3.58, "electron_affinity_hse06_eV": 1.58, "gap_at_face_eV": 1.42, "empty_surface_states_below_conduction_bottom_eV": 0.14, "tensile_surface_stress_averaged_over_directions_N_per_m": 0.0, "outer_atoms_move_out_from_slab_middle_A": {"H": -0.2}}, "ground_state": {"method": "r²SCAN", "program": "dft", "energy_above_hull_meV_per_atom": 0, "magnetic_order": "none"}, "run_times": {"this_property": ["The learned potential PET-OMat, first guess at the structure, which DFT may not use (14 atoms): 10 s on 4 vCPUs (AMD EPYC).", "The learned potential PET-OMat, screening and relaxations of candidate slabs, 4 runs (at most 128 atoms): from 1.7 min (1 face) to 8.7 min (11 faces) on 16 vCPUs (AMD EPYC), summing to 17 min.", "r²SCAN single point, 14 runs: from 13 s (70 atoms, 4 k-points, cell with vacuum) to 2.5 min (98 atoms, 48 k-points, cell with vacuum) on 16 vCPUs, summing to 11 min.", "r²SCAN single point, 8 runs: from 7 s (14 atoms, 60 k-points) to 46 s (42 atoms, 10 k-points, cell with vacuum) on 4 vCPUs (AMD EPYC), summing to 2.9 min.", "r²SCAN relaxation in a fixed cell, 9 runs (cell with vacuum): from 11 s (28 atoms, 15 k-points, 11 steps) to 85 s (70 atoms, 6 k-points, 8 steps) on 16 vCPUs, summing to 6.3 min.", "r²SCAN single point with band energies, 4 runs (cell with vacuum): from 25 s (42 atoms, 18 k-points, bands at 26 k-points) to 96 s (70 atoms, 90 k-points, bands at 21 k-points) on 16 vCPUs (AMD EPYC), summing to 4.4 min.", "r²SCAN single point with band energies, 2 runs (14 atoms, 54 k-points, bands at 1 k-point): 5 to 7 s each on 4 vCPUs (AMD EPYC).", "HSE06 single point with band energies (14 atoms, 54 k-points, bands at 4 k-points): 9 s on 16 vCPUs (AMD EPYC).", "HSE06 single point, 4 runs (cell with vacuum): from 29 s (28 atoms, 8 k-points) to 78 s (42 atoms, 18 k-points) on 16 vCPUs, summing to 3.6 min.", "Together these used 11 vCPU-hours.", "These runs were for 5 cuts of its faces together."]}}